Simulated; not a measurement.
{"formula": "Au3Se5", "space_group": "P1", "property": "orbital make-up of the electronic states", "method": {"name": "r²SCAN+rVV10, with Löwdin's projections of the states", "program": "our DFT code", "known_error": "In our tests on 61 crystals, our DFT code and VASP agreed within 0.05 eV on a centre and 1 point on a share nine times in ten, but another choice of orbitals often changes a share by 10 to 60% of itself, and typically moves a centre by 0.1 eV, or by 0.3 for an early metal's d and 0.7 for a metal's p."}, "notes": ["Our DFT code projects the states on free atoms' orbitals, made orthogonal by Löwdin's method, and our own script averages over energy, so counts and shares are approximate.", "A shell's centre is the mean energy of the middle 80% of its filled states, over all its element's atoms, and its marks are the means around their 10% and 90% points. Its count includes its share of the bonds, so a formally empty shell has one too.", "Energies are from the Fermi level, and states are counted down to −12 eV, or −17 for Se 4p. A shell may have gaps between its marks, so its centre is a mean and needn't be a level. Weight in a distant band can pull a mark far out, and the centre too.", "Densities of states are of both spins, and are converged to about 5%, except beside narrow peaks and in dips. Those at the Fermi level are averaged over about 0.1 eV, so beside a steep edge they take in its tail.", "The rest of the states lies in shells that aren't named, such as most elements' outer s, or in no orbital, as between the atoms. Most metals' empty p shells aren't projected on, so their neighbours' counts and shares take in part of that weight.", "These states are calculated without spin–orbit coupling, which would split Au 5d and Se 4p."], "caution": "The crystal's structure or ground state is in some doubt; see the notes after the results.", "values": {"filled_shells": {"Au 5d": {"electrons_per_atom": 9.4, "centre_eV": -4.48, "lower_mark_eV": -6.3, "upper_mark_eV": -2.5}, "Se 4p": {"electrons_per_atom": 4.3, "centre_eV": -3.5, "lower_mark_eV": -6.6, "upper_mark_eV": -0.9}}, "states_at_the_fermi_level_per_eV_per_atom": 0.07, "mean_states_per_eV_per_atom_in_ranges_from_the_fermi_level": {"−1.5 to 0 eV": 0.49, "−0.3 to 0 eV": 0.28, "0 to 0.3 eV": 0.1, "0 to 1.5 eV": 0.35}, "shares_at_the_fermi_level_percent": {"Se 4p": 68, "Au 5d": 24, "the rest": 8}, "states_at_the_fermi_level_per_eV_per_atom_of_its_element": {"Au 5d": 0.044, "Se 4p": 0.076}}, "structure": {"cell": {"a": 6.465, "b": 7.498, "c": 9.003, "alpha": 77.94, "beta": 80.15, "gamma": 72.1}, "sites": [["Au", "1a", 0, 0, 0], ["Au", "1a", 0.005, 0.5016, 1.003], ["Au", "1a", 0.4512, 0.2067, 0.7273], ["Au", "1a", 0.7928, 0.3488, 0.7398], ["Au", "1a", 0.6776, 0.7802, 0.3184], ["Au", "1a", 0.9017, 0.881, 0.591], ["Se", "1a", 0.0872, 0.5322, 0.6009], ["Se", "1a", 0.0687, 0.5778, 0.3359], ["Se", "1a", 0.2714, 0.6919, -0.0412], ["Se", "1a", 0.2687, 0.1799, 0.9859], ["Se", "1a", 0.2309, -0.0077, 0.5903], ["Se", "1a", 0.3184, 0.0368, 0.3202], ["Se", "1a", 0.7242, 0.2278, 0.5062], ["Se", "1a", 0.585, 0.7344, 0.6033], ["Se", "1a", 0.7308, 0.8136, 0.0339], ["Se", "1a", 0.7328, 0.319, 0.0274]], "relaxed_in": "r²SCAN+rVV10", "starting_structure": "a calculated one from the Alexandria database"}, "ground_state": {"method": "r²SCAN+rVV10", "program": "our DFT code", "energy_above_hull_meV_per_atom": 104, "magnetic_order": "none"}, "notes_on_the_results": {"notes": ["Within 1.5 eV of the Fermi level the density of states, per eV and atom and averaged over about 0.1 eV, is highest (0.69) at −0.90 eV. Within 1.5 eV of the Fermi level it is lowest (0.055) at +0.05 eV.", "The remaining notes are on the crystal's structure and ground state.", "The crystal's relaxation moved far from the starting structure.", "The ground state's bands, in r²SCAN+rVV10, touch or overlap only slightly, and that functional can close a real gap."]}, "run_times": {"this_property": ["Our DFT code, r²SCAN+rVV10 single point with density of states (16 atoms, 120 k-points, 880-point k-mesh for the density of states): 4.2 min on 16 vCPUs (AMD EPYC)."]}}